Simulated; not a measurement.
{"formula": "NiPt2Sn4", "space_group": "R-3m", "property": "Mössbauer parameters", "of": {"nucleus": "119Sn"}, "method": {"name": "r²SCAN", "program": "dft", "known_error": "In our tests its isomer shifts missed 27 measured ones by 0.12 mm/s on average, and its splittings were typically a quarter off, and too large for tin(II)."}, "notes": ["The parameters are for atoms at rest. Velocities are for the γ ray of 23.87 keV. The splitting has the sign of eQVzz, for the excited level's tabulated quadrupole moment Q of −132 mb (Stone, IAEA, INDC(NDS)-0833, 2021). A site's number counts its element's sites in the structure's order.", "The isomer shift is against CaSnO₃ or SnO₂, from the density at the nucleus by a straight line that is fitted to the measured shifts of 27 sites. How well it ranks similar crystals hasn't been tested.", "Spin–orbit coupling is left out, which can move the gradients at and beside Pt and Sn. In our tests it moved some heavy elements' by next to nothing, and Bi's in Bi₂Se₃ by over half."], "values": {"sites": {"Sn1": {"isomer_shift_mm_per_s": 1.93, "quadrupole_splitting_mm_per_s": -0.59, "Vzz_1e21_V_per_m2": 7.13, "asymmetry": 0, "Vzz_axis": "along c (towards a neighbouring Pt)"}, "Sn2": {"isomer_shift_mm_per_s": 1.89, "quadrupole_splitting_mm_per_s": -0.88, "Vzz_1e21_V_per_m2": 10.7, "asymmetry": 0, "Vzz_axis": "along c"}}, "mean_isomer_shift_mm_per_s": 1.91}, "structure": {"cell": {"a": 4.246, "c": 27.338}, "sites": [["Ni", "3a", 0, 0, 0], ["Pt", "6c", 0, 0, 0.0945], ["Sn", "6c", 0, 0, 0.2009], ["Sn", "6c", 0, 0, 0.3755]], "relaxed_in": "r²SCAN", "starting_structure": "a calculated one from the Alexandria database"}, "ground_state": {"method": "r²SCAN", "program": "dft", "energy_above_hull_meV_per_atom": 25, "magnetic_order": "none"}, "notes_on_the_results": {"notes": ["By Löwdin's projections, Sn1's valence shell holds 1.45 s and 2.53 p electrons, of which the p orbital along the axis of Vzz holds 0.82 electrons, and the two across it 0.85 each on average; Sn2's valence shell holds 1.53 s and 2.66 p electrons, of which the p orbital along the axis of Vzz holds 0.80 electrons, and the two across it 0.93 each on average. These counts move charge from anions to cations, so they compare only between sites with like neighbours, and to about 0.03 electron. In our tests an imbalance of under 0.2 electron followed the gradient poorly. In a few test crystals an s electron was worth about +3.6 mm/s of shift, and a p electron −0.4."]}, "run_times": {"this_property": ["r²SCAN single point with electric field gradients (7 atoms, 3,267 k-points): 17 s on 16 vCPUs (AMD EPYC).", "r²SCAN single point with electric field gradients (7 atoms, 1,350 k-points): 24 s on 4 vCPUs (AMD EPYC).", "r²SCAN single point (7 atoms, 722 k-points): 23 s on 4 vCPUs (AMD EPYC).", "Together these used 7.7 vCPU-minutes."]}}